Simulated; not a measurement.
{"formula": "NaHoWO4(SeO4)", "space_group": "I-4", "property": "refractive index and optical absorption", "method": {"name": "r²SCAN by independent particles, moved to HSE06's gap, without excitons, local fields, phonons or spin–orbit coupling", "program": "our DFT code", "known_error": "We have no test with 4f electrons held in the core, and in our tests on 54 other crystals with direct gaps over 1.2 eV, it missed the refractive index measured below the gap by 3% on average."}, "notes": ["If p, d or f levels of W form a band edge, spin–orbit coupling mixes them, which can brighten a weak or forbidden transition, though not one that parity forbids, and can shrink the spread between polarisations. The 4f electrons of Ho are held in the core, so every transition from or to them is missing, and the real crystal can absorb light below these onsets.", "The onsets share the error of HSE06's gap. In our tests on 35 oxides of early transition metals to which it gave over 4 eV, HSE06's gap was always wider than the measured one, mostly an edge of absorption, by 1.0 eV on average.", "The remaining notes are on the crystal's structure and ground state.", "Ho is calculated as trivalent, with its 4f electrons held in the core, so their moment and levels are left out. Its PAW file is pslibrary's, regenerated with an added f projector that was set by agreement with VASP.", "The gap in r²SCAN is usually too narrow, but the 4f levels that are left out, above all Pr's and Tb's, can really lie inside a wide gap, and make the real one narrower still.", "The ground state's values with spin–orbit coupling are our DFT code's without it, plus the changes that VASP finds in r²SCAN, since our DFT code can't add it with our PAW files that hold 4f electrons in the core."], "values": {"refractive_index_at_long_wavelengths": 1.91, "electronic_permittivity": 3.65, "refractive_index_at_589_nm": 1.94, "refractive_index_at_589_nm_by_polarisation": {"across c": 1.95, "along c": 1.94}, "birefringence_at_long_wavelengths": 0.008, "birefringence_at_589_nm": 0.007, "abbe_number": 42, "onset_of_direct_absorption_at_1_per_μm_eV": 6.03, "onset_above_band_gap_eV": 0.01, "onset_of_direct_absorption_at_10_per_μm_eV": 6.13, "direct_absorption_at_589_nm_per_μm": 0, "efficiency_of_an_ideal_solar_cell_0.5_μm_thick_by_direct_absorption_percent": 0.0}, "structure": {"cell": {"a": 5.115, "c": 11.242}, "sites": [["Na", "2a", 0, 0, 0], ["Ho", "2c", 0, 0.5, 0.25], ["W", "2b", 0, 0, 0.5], ["Se", "2d", 0, 0.5, 0.75], ["O", "8g", 0.1343, 0.2589, 0.4123], ["O", "8g", 0.1547, 0.7242, 0.829]], "relaxed_in": "r²SCAN", "starting_structure": "a calculated one from the Open Quantum Materials Database"}, "ground_state": {"method": "r²SCAN", "program": "our DFT code", "energy_above_hull_meV_per_atom": 0, "magnetic_order_without_4f_moments": "none"}, "notes_on_the_results": {"notes": ["Every transition is moved up by 1.15 eV, which makes the least direct gap 6.01 eV, as in HSE06. That is also its band gap.", "The transition across r²SCAN's least direct gap, at Γ, is weak: its Kane energy 2|p|²/m is 0.76 eV, as a mean over polarisations (1.1 across c and 0.00 along c). That is summed over the 2 transitions within about 0.03 eV of the lowest. The first transition at that point whose mean Kane energy is 1 eV or more lies 1.08 eV higher.", "Some polarisation reaches 1 per μm at 6.02 eV, and at 6.11 eV all of them do, a spread of 0.09 eV. By axis, it is first reached at 6.02 eV across c and 6.11 eV along c.", "Up to 13 eV, the mean ε₂, smoothed by 0.1 eV, has peaks of 4.5 at 7.0 eV, 3.9 at 9.0 eV, 5.8 at 10.3 eV and 5.1 at 12.2 eV."]}, "run_times": {"this_property": ["Our DFT code, HSE06 single point with band energies (12 atoms, 32 k-points, bands at 4 k-points): 38 s on 16 vCPUs (Intel Xeon).", "Our DFT code, r²SCAN single point with independent-particle optics (12 atoms, 128 k-points, 93 bands, k·p interpolation between the k-points): 43 s on 4 vCPUs (Intel Xeon).", "Our DFT code, r²SCAN single point with independent-particle optics (12 atoms, 128 k-points, 1 k-point for the optics, 32 empty bands): 23 s on 4 vCPUs (Intel Xeon).", "Together these used 15 vCPU-minutes."]}}